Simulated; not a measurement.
{"formula": "Ta2IrTe6", "space_group": "C2/m", "property": "Bader charges", "method": {"name": "r²SCAN+rVV10, with Bader's analysis of the density", "program": "our DFT code", "known_error": "In our tests on over 100 crystals, our DFT code's and VASP's mean charges of an element differed by 0.01 e in the median, and by about 0.3 e at most, in perchlorates, where our DFT code's match a calculation with all the electrons."}, "notes": ["Sites are numbered by element in the order of the structure's list, and are given only where an element's atoms differ by 0.05 e or more.", "A Bader charge is not an oxidation state: in a salt it's usually smaller, and in an alloy it also counts how the atoms share the space.", "Our own script averages the atoms' charges, and gives any maximum of the density on a bond between two like atoms of a non-metal or metalloid to those atoms.", "Electrons between the atoms, as in an electride, count as an atom's unless the density has a maximum there.", "The values leave out spin–orbit coupling."], "structure": {"cell": {"a": 15.069, "b": 3.637, "c": 9.053, "beta": 105.01}, "sites": [["Ir", "2a", 0, 0, 0], ["Ta", "4i", 0.3159, 0, 0.621], ["Te", "4i", 0.1282, 0, 0.5692], ["Te", "4i", 0.1796, 0, 0.133], ["Te", "4i", 0.4948, 0, 0.2085]], "relaxed_in": "r²SCAN+rVV10", "starting_structure": "a calculated one from the Alexandria database"}, "values": {"mean_charges_e": {"Ir": -0.37, "Ta": 1.16, "Te": -0.32}, "charges_of_unlike_sites_e": {"Te1": -0.63, "Te2": -0.31, "Te3": -0.04}, "mean_basin_volumes_Å3": {"Ir": 19.6, "Ta": 16.0, "Te": 31.3}}, "ground_state": {"method": "r²SCAN+rVV10", "program": "our DFT code", "energy_above_hull_meV_per_atom": 87, "magnetic_order": "none"}, "run_times": {"this_property": ["Our DFT code, r²SCAN+rVV10 single point with Bader charges (9 atoms, 432 k-points): 29 s on 16 vCPUs (Intel Xeon)."]}}